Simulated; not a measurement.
{"material": "amorphous SiO₂/largely crystalline HfO₂ with an oxide layer of 50% Ba and 50% Li", "family": "dipole layers between amorphous silica and largely crystalline hafnia", "design": {"dopant": "Li", "codopant": "Ba", "share": 50}, "added_cations_1e14_per_cm2": {"Ba": 3.63, "Li": 3.63}, "method": "Learned potentials made this structure. NEP89 quenched the two films, and PET-MAD relaxed them, and then, with every mass set to 25 u, melted the middle of the stack at 5000 K, held it at 3200 K for 4.5 ps, cooled it to 1400 K in 9 ps and then to 100 K, and relaxed it. r²SCAN at 500 eV (PAW, Γ point, dipole correction) then relaxed it for up to 12 steps, towards 0.12 eV/Å. Atoms tagged 0 stayed where the potentials put them, and those tagged 2 moved as one body. The undoped stacks' and crystalline oxides' values were calculated beforehand in the DFT code, with the same PAW files. A threshold shift is the vacuum step of a blank, which is the same stack with a layer of HfO₂, less this stack's.", "check_against_measurements": "This method missed its check: for six elements, differences between mean shifts were 0.32 V off, where 0.25 was allowed and predicting no change gives 0.44. That supports a large change's direction, and not its size. The other quantities are unchecked. No measured shift was compared for Ba. No measured shift was compared for Li.", "limits": "There is no silicon channel, gate metal or fixed charge, and the layer was put at the interface by hand. The potentials have no explicit long-range electrostatics. PET-MAD's energies favour large dipoles more than r²SCAN's do, so it probably exaggerates differences between layers. The slab's free faces can set its gap. The melt's height is fixed by an assumed volume for each oxide, which the added thickness mostly repeats.", "note": "This is one small glass. Its step scatters from glass to glass by 0.6 to 1.2 V, depending on the layer, so only the mean of many is a prediction. A state's shares are as the DFT code divides it among the atoms, and another division would give other shares.", "zero_of_the_shifts": "The blank only adds HfO₂ to HfO₂, which should shift nothing, yet its vacuum step lies 0.26 ± 0.05 V from that of the stack with no layer, for an unknown cause. So the zero of these shifts is unsure by about that much, and those from the blank were mostly more negative than the measured ones.", "threshold_shift_of_all_cells_V": {"mean": -1.158, "standard_error": 0.077, "cells": 126, "mean_from_the_stack_with_no_layer": -0.893}, "r2SCAN": {"vacuum_step_hafnia_less_silica_eV": -1.187, "slab_gap_eV": 4.198, "highest_filled_state_shares": {"O": 0.93, "Si": 0.0, "Hf": 0.05, "Li": 0.0, "Ba": 0.02}, "lowest_empty_state_shares": {"O": 0.4, "Si": 0.0, "Hf": 0.6, "Li": 0.0, "Ba": 0.0}, "threshold_shift_V": -0.103, "largest_force_left_eV_per_angstrom": 0.155, "dopants": {"Ba": {"effective_coordination_number": 5.13, "oxygen_bond_angstrom": 2.715, "share_of_its_oxygens_on_Si": 0.6, "share_of_its_oxygens_on_Hf": 0.47}, "Li": {"effective_coordination_number": 3.28, "oxygen_bond_angstrom": 1.976, "share_of_its_oxygens_on_Si": 0.6, "share_of_its_oxygens_on_Hf": 0.5}}, "Si_O_Si_bridges": 43, "oxygens_on_one_Si": 10, "O_O_bonds": 0}, "structure_from_the_learned_potentials": {"cell_angstrom": [10.5, 10.5, 28.0], "elements": "O O O Si O Si Si Si Si O O O Si O O Si O O Si O Si O O Si O Si O Si O Si O O O O O Si O O Si O Si O O O O O O Si O O O O O O O Si O Si Si Si Si O Si O O O O O Si O O O O Hf O Hf Hf O O O O O O O O O Hf Hf O O O Hf O Hf O O O O Hf O Hf O O O Hf O Hf Hf O O O O Hf Hf Hf O Hf Hf O Hf O O O Hf Hf Hf O O O Hf O Hf O O O O O O O O Hf O O O O O Li Ba O Li Ba O Li O Ba Li O Ba", "tags": "10100111100101111100001100001000111111010101001000010001111010110101010022122122122221112121112222212211211121221221111211112212122111212111122211111111111111", "positions_angstrom": [[3.072, 5.312, 9.751], [8.64, 5.703, 7.286], [2.427, 9.851, 8.832], [5.654, 4.928, 6.476], [6.681, 10.021, 8.585], [6.201, 1.061, 8.879], [0.307, 3.017, 16.03], [3.856, 6.342, 10.748], [1.713, 4.848, 9.006], [6.353, 4.644, 7.922], [8.553, 8.902, 7.168], [1.495, 2.248, 11.972], [1.719, 0.686, 8.267], [5.634, 0.619, 12.655], [9.433, 6.786, 13.617], [10.274, 9.221, 10.592], [4.999, 0.929, 9.945], [0.67, 10.325, 11.38], [2.967, 1.622, 5.698], [2.766, 3.223, 5.387], [8.082, 9.222, 8.665], [2.188, 3.916, 7.756], [7.562, 7.943, 9.573], [1.855, 0.899, 11.118], [8.873, 7.211, 5.139], [7.969, 4.474, 8.133], [9.904, 9.843, 5.127], [2.728, 4.519, 6.34], [0.198, 4.258, 12.708], [0.227, 0.651, 5.668], [0.451, 7.987, 6.508], [4.494, 1.259, 5.204], [9.499, 2.5, 11.043], [9.267, 9.934, 9.519], [8.281, 4.409, 9.696], [2.27, 8.297, 9.142], [1.582, 1.522, 9.624], [7.189, 7.243, 12.122], [8.563, 2.838, 5.745], [3.243, 0.216, 11.571], [8.208, 5.837, 5.715], [7.31, 1.968, 9.673], [2.876, 1.287, 7.292], [7.306, 3.447, 12.042], [8.455, 3.114, 7.359], [5.592, 3.574, 5.611], [1.398, 2.782, 17.316], [9.53, 8.482, 5.954], [0.432, 0.506, 7.283], [6.58, 5.996, 5.668], [1.726, 0.815, 5.006], [0.72, 8.217, 9.736], [4.114, 5.325, 6.602], [0.811, 6.047, 8.294], [7.326, 1.817, 5.33], [8.494, 7.897, 12.96], [5.524, 9.077, 11.064], [4.896, 0.092, 11.35], [6.428, 7.744, 10.744], [1.43, 6.865, 7.042], [7.996, 3.103, 10.653], [1.761, 5.754, 5.891], [0.35, 3.359, 11.415], [0.774, 4.121, 10.065], [8.563, 4.352, 5.059], [5.424, 6.541, 10.316], [5.712, 1.647, 7.443], [3.145, 7.782, 10.38], [5.797, 2.002, 5.872], [9.391, 8.614, 11.773], [2.737, 7.598, 7.673], [9.898, 2.016, 5.364], [8.189, 3.06, 21.181], [9.663, 10.059, 22.566], [4.364, 8.133, 18.559], [9.665, 3.059, 22.566], [1.826, 8.309, 21.462], [9.54, 8.315, 19.204], [0.459, 4.807, 22.933], [2.939, 6.559, 21.178], [0.962, 4.401, 15.535], [5.66, 6.561, 20.984], [8.518, 1.31, 22.994], [3.266, 4.809, 22.992], [8.187, 6.562, 21.182], [9.445, 3.064, 16.948], [5.428, 3.105, 18.811], [2.778, 8.491, 17.299], [0.458, 8.31, 22.936], [8.03, 4.948, 15.359], [5.658, 10.059, 20.985], [5.447, 10.051, 18.859], [3.965, 2.865, 17.283], [0.344, 6.545, 18.779], [0.412, 3.058, 20.978], [5.707, 1.308, 22.941], [2.941, 3.059, 21.177], [8.518, 8.311, 22.994], [4.412, 3.058, 22.568], [4.284, 1.313, 19.293], [7.076, 1.31, 21.47], [3.265, 1.31, 22.991], [4.308, 5.026, 18.468], [3.702, 5.101, 15.44], [7.077, 4.81, 21.468], [7.916, 8.988, 13.982], [5.563, 6.524, 18.909], [0.141, 10.078, 18.874], [0.41, 10.058, 20.979], [6.74, 4.802, 19.348], [0.41, 6.56, 20.979], [8.519, 4.812, 22.993], [8.18, 8.304, 17.77], [7.074, 8.31, 21.471], [1.828, 4.807, 21.462], [1.537, 1.281, 19.393], [2.806, 4.663, 17.031], [2.888, 1.278, 17.877], [9.499, 4.826, 18.837], [4.41, 10.058, 22.569], [1.545, 8.357, 19.243], [7.48, 1.199, 15.495], [1.506, 4.748, 19.27], [8.021, 4.84, 17.293], [1.827, 1.309, 21.462], [9.663, 6.56, 22.565], [3.165, 8.328, 15.441], [5.707, 4.808, 22.938], [6.86, 6.635, 17.371], [4.41, 6.558, 22.568], [5.662, 3.058, 20.984], [7.946, 1.228, 17.344], [1.498, 10.189, 17.283], [9.33, 9.979, 17.195], [3.265, 8.309, 22.99], [6.819, 8.33, 19.379], [0.458, 1.31, 22.933], [6.758, 1.253, 19.186], [1.867, 6.565, 17.335], [9.527, 1.361, 18.92], [0.074, 3.12, 18.954], [2.938, 10.059, 21.178], [8.187, 10.06, 21.182], [5.706, 8.309, 22.943], [9.461, 6.766, 17.163], [0.33, 1.802, 15.003], [9.126, 4.947, 13.381], [5.525, 9.762, 14.89], [6.788, 9.876, 17.355], [9.259, 6.357, 15.343], [8.301, 1.002, 13.207], [3.756, 5.94, 12.285], [0.207, 0.084, 15.883], [6.863, 3.129, 17.418], [5.795, 4.796, 13.774], [1.212, 3.012, 13.738], [4.085, 10.272, 17.269], [1.905, 6.476, 13.998]]}, "structure_after_r2SCAN": {"cell_angstrom": [10.5, 10.5, 28.0], "elements": "O O O Si O Si Si Si Si O O O Si O O Si O O Si O Si O O Si O Si O Si O Si O O O O O Si O O Si O Si O O O O O O Si O O O O O O O Si O Si Si Si Si O Si O O O O O Si O O O O Hf O Hf Hf O O O O O O O O O Hf Hf O O O Hf O Hf O O O O Hf O Hf O O O Hf O Hf Hf O O O O Hf Hf Hf O Hf Hf O Hf O O O Hf Hf Hf O O O Hf O Hf O O O O O O O O Hf O O O O O Li Ba O Li Ba O Li O Ba Li O Ba", "tags": "10100111100101111100001100001000111111010101001000010001111010110101010022122122122221112121112222212211211121221221111211112212122111212111122211111111111111", "positions_angstrom": [[3.057, 5.304, 9.726], [8.64, 5.703, 7.286], [2.418, 9.846, 8.821], [5.654, 4.928, 6.476], [6.681, 10.021, 8.585], [6.156, 1.041, 8.864], [-0.418, 2.762, 15.75], [3.854, 6.329, 10.709], [1.701, 4.841, 8.993], [6.353, 4.644, 7.922], [8.553, 8.902, 7.168], [1.423, 2.22, 11.97], [1.719, 0.686, 8.267], [5.474, 0.699, 12.552], [9.217, 6.553, 13.554], [10.241, 9.153, 10.614], [4.89, 0.9, 9.852], [0.599, 10.279, 11.412], [2.967, 1.622, 5.698], [2.766, 3.223, 5.387], [8.082, 9.222, 8.665], [2.188, 3.916, 7.756], [7.539, 7.934, 9.531], [1.765, 0.861, 11.124], [8.873, 7.211, 5.139], [7.969, 4.474, 8.133], [9.904, 9.843, 5.127], [2.728, 4.519, 6.34], [0.004, 4.22, 12.573], [0.227, 0.651, 5.668], [0.451, 7.987, 6.508], [4.494, 1.259, 5.204], [9.465, 2.4, 10.915], [9.236, 9.911, 9.569], [8.28, 4.394, 9.691], [2.26, 8.294, 9.138], [1.519, 1.491, 9.631], [7.11, 7.234, 12.037], [8.563, 2.838, 5.745], [3.151, 0.146, 11.52], [8.208, 5.837, 5.715], [7.221, 1.954, 9.693], [2.876, 1.287, 7.292], [7.345, 3.448, 12.018], [8.455, 3.114, 7.359], [5.592, 3.574, 5.611], [0.725, 2.495, 16.974], [9.53, 8.482, 5.954], [0.432, 0.506, 7.283], [6.58, 5.996, 5.668], [1.726, 0.815, 5.006], [0.708, 8.204, 9.725], [4.114, 5.325, 6.602], [0.811, 6.047, 8.294], [7.326, 1.817, 5.33], [8.406, 7.771, 12.927], [5.496, 9.093, 11.037], [4.793, 0.085, 11.258], [6.383, 7.743, 10.675], [1.43, 6.865, 7.042], [7.982, 3.074, 10.612], [1.761, 5.754, 5.891], [0.276, 3.286, 11.334], [0.768, 4.082, 10.031], [8.563, 4.352, 5.059], [5.382, 6.568, 10.193], [5.712, 1.647, 7.443], [3.114, 7.771, 10.388], [5.797, 2.002, 5.872], [9.423, 8.449, 11.786], [2.737, 7.598, 7.673], [9.898, 2.016, 5.364], [7.477, 2.764, 20.853], [8.951, 9.763, 22.238], [3.69, 7.865, 18.263], [8.952, 2.763, 22.238], [1.113, 8.013, 21.135], [8.866, 8.022, 18.889], [-0.253, 4.511, 22.605], [2.226, 6.263, 20.85], [0.108, 4.23, 15.372], [4.948, 6.265, 20.656], [7.806, 1.014, 22.666], [2.554, 4.513, 22.664], [7.475, 6.266, 20.854], [8.747, 2.699, 16.684], [4.742, 2.826, 18.48], [2.148, 8.211, 16.958], [-0.254, 8.014, 22.608], [7.478, 4.63, 15.088], [4.946, 9.763, 20.657], [4.768, 9.76, 18.525], [3.276, 2.58, 16.996], [-0.31, 6.256, 18.456], [-0.3, 2.762, 20.65], [4.995, 1.012, 22.613], [2.229, 2.763, 20.85], [7.806, 8.015, 22.667], [3.7, 2.762, 22.24], [3.592, 1.007, 18.977], [6.364, 1.014, 21.142], [2.553, 1.014, 22.663], [3.638, 4.781, 18.061], [2.876, 4.564, 15.017], [6.365, 4.514, 21.14], [7.88, 8.903, 13.93], [4.882, 6.25, 18.577], [-0.52, 9.778, 18.543], [-0.303, 9.762, 20.651], [6.037, 4.52, 19.028], [-0.302, 6.264, 20.651], [7.807, 4.516, 22.665], [7.533, 8.006, 17.446], [6.362, 8.014, 21.143], [1.116, 4.511, 21.135], [0.855, 0.985, 19.055], [2.078, 4.359, 16.715], [2.223, 0.976, 17.55], [8.827, 4.509, 18.53], [3.697, 9.762, 22.241], [0.868, 8.072, 18.924], [6.88, 0.952, 15.206], [0.834, 4.443, 18.936], [7.363, 4.584, 17.003], [1.114, 1.013, 21.134], [8.951, 6.264, 22.238], [2.676, 7.988, 15.155], [4.995, 4.512, 22.61], [6.182, 6.351, 17.031], [3.698, 6.262, 22.24], [4.95, 2.762, 20.656], [7.287, 0.953, 17.071], [0.833, 9.879, 16.926], [8.665, 9.697, 16.902], [2.553, 8.013, 22.662], [6.149, 8.032, 19.045], [-0.254, 1.014, 22.606], [6.062, 0.987, 18.862], [1.225, 6.295, 17.017], [8.843, 1.052, 18.647], [-0.6, 2.805, 18.641], [2.225, 9.763, 20.85], [7.475, 9.764, 20.854], [4.994, 8.013, 22.615], [8.806, 6.445, 16.892], [-0.297, 1.605, 14.666], [8.7, 4.766, 12.981], [5.175, 9.488, 14.569], [6.135, 9.59, 17.04], [9.107, 5.719, 15.16], [8.093, 0.883, 13.039], [3.774, 5.873, 12.226], [-0.52, -0.272, 15.55], [6.165, 2.863, 17.088], [5.304, 4.148, 13.686], [0.94, 3.036, 13.727], [3.438, 9.996, 16.932], [1.519, 6.321, 13.565]]}, "run_times": ["melt and quench of 2 cells with the learned potential PET-MAD, 64 runs (158 atoms): 1,966 to 4,964 s each on 4 vCPUs (AMD EPYC, Intel Xeon).", "r²SCAN relaxation, 126 runs (158 atoms): 101 to 1,729 s each on 16 vCPUs (AMD EPYC, Intel Xeon).", "HSE06 single point, 4 runs (158 atoms): 410 to 620 s each on 16 vCPUs (AMD EPYC)."]}